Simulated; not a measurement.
{"formula": "MnC2O4·2H2O", "space_group": "C2/c", "property": "electric field gradients and quadrupole couplings", "method": {"name": "r²SCAN+U+rVV10 (U = 1.7 eV on Mn)", "program": "dft", "known_error": "In our tests on 74 crystals, none a known magnet or with a U, 83 quadrupole couplings lay typically 10% from the measured ones, but small ones can be far off, and in four salts with nearly degenerate d orbitals Fe's Mössbauer splittings were mostly 1.6 to 3 times too large."}, "notes": ["The gradients are for atoms at rest. Vzz is the tensor's principal value of largest size. A coupling is the size of eQVzz/h, for the isotope's tabulated quadrupole moment Q (Stone, IAEA, INDC(NDS)-0833, 2021). A site's number counts its element's sites in the structure's order.", "The gradients are those of the magnetic state, whose order, uneven filling of the orbitals or slight distortion can give a site a gradient or an asymmetry that the structure's symmetry forbids. Where it makes a site's atoms differ, the largest is given. An NQR line leaves out the hyperfine field of that order, which would split it.", "Our tests had no ²H. Where water or a CH₃, NH₃ or NH₄ group turns, a measured coupling is an average, and can be far smaller.", "The remaining notes are on the crystal's structure and ground state.", "In our tests on oxides of divalent Mn or Ni, the gap in r²SCAN with a U was mostly too narrow, by up to 1.8 eV.", "r²SCAN+U+rVV10 can choose the wrong magnetic order, or give one to a crystal that really has none."], "caution": "Some of these results are doubtful; see the notes after them.", "values": {"sites": {"Mn": {"Vzz_1e21_V_per_m2": 4.34, "asymmetry": 0.74, "Vzz_axis": "at 52° to its shortest bond (to O)", "isotope": "55Mn", "quadrupole_coupling_size_MHz": 34.7, "highest_NQR_line_MHz": 9.57}, "H1": {"Vzz_1e21_V_per_m2": 3.53, "asymmetry": 0.09, "isotope": "2H", "quadrupole_coupling_size_MHz": 0.244, "highest_NQR_line_MHz": 0.189}, "H2": {"Vzz_1e21_V_per_m2": 3.38, "asymmetry": 0.1, "isotope": "2H", "quadrupole_coupling_size_MHz": 0.233, "highest_NQR_line_MHz": 0.181}, "C": {"Vzz_1e21_V_per_m2": 3.62, "asymmetry": 0.29}, "O1": {"Vzz_1e21_V_per_m2": -11.2, "asymmetry": 0.67, "isotope": "17O", "quadrupole_coupling_size_MHz": 6.91, "highest_NQR_line_MHz": 1.93}, "O2": {"Vzz_1e21_V_per_m2": -11.5, "asymmetry": 0.66, "isotope": "17O", "quadrupole_coupling_size_MHz": 7.09, "highest_NQR_line_MHz": 1.99}, "O3": {"Vzz_1e21_V_per_m2": -12.3, "asymmetry": 0.86, "isotope": "17O", "quadrupole_coupling_size_MHz": 7.59, "highest_NQR_line_MHz": 2.05}}}, "structure": {"cell": {"a": 11.062, "b": 5.664, "c": 9.366, "beta": 124.23}, "sites": [["Mn", "4e", 0, 0.0549, 0.25], ["H", "8f", 0.1774, 0.1636, 0.1474], ["H", "8f", 0.2236, 0.3822, 0.6508], ["C", "8f", 0.0513, 0.444, 0.8503], ["O", "8f", 0.0884, 0.3589, 0.4245], ["O", "8f", 0.0892, 0.2464, 0.9229], ["O", "8f", 0.1929, 0.0577, 0.2388]], "relaxed_in": "r²SCAN+U+rVV10 (U = 1.7 eV on Mn)", "starting_structure": "a measured one from the Crystallography Open Database"}, "ground_state": {"method": "r²SCAN+U+rVV10", "program": "dft", "energy_above_hull_meV_per_atom": 49, "magnetic_order": "antiferromagnetic"}, "notes_on_the_results": {"notes": ["By Löwdin's projections, Mn's d orbitals hold 5.20 electrons, and dxy + dx²−y² − (dxz + dyz)/2 − dz² is +0.03, with z along the axis of Vzz. These counts move charge from anions to cations, so they compare only between sites with like neighbours, and to about 0.03 electron. A positive imbalance makes Vzz more positive, but uneven p orbitals, which aren't counted, often outweigh it.", "Where the asymmetry is near 1, Vzz's sign and axis say little.", "The remaining notes are on the crystal's structure and ground state.", "Its volume ends 7% smaller than in the measured structure from which it began. The calculation leaves out thermal and zero-point expansion."]}, "run_times": {"this_property": ["r²SCAN+U+rVV10 single point with electric field gradients (52 atoms, 96 k-points, spin-polarised): 59 s on 16 vCPUs (AMD EPYC).", "r²SCAN+U+rVV10 single point (52 atoms, 96 k-points, spin-polarised): 75 s on 16 vCPUs (AMD EPYC).", "Together these used 36 vCPU-minutes."]}}